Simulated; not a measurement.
{"step": "SiClF2* → SiClF* + F*", "face": "δ-Ni₂Si(100)", "about": "Part of a network of reactions for the thermal atomic layer deposition of Ni2Si on itself. The slab was cut from the crystal at rev-vdW-DF2's lattice (a = 5.016, b = 3.715, c = 7.040 Å), and is 6.9 Å thick, with its lowest 44% of atoms held and Ni outermost. In rev-vdW-DF2 it had the lowest surface energy, by only 1 to 3%, of 57 endings of 9 low-index faces that aren't polar, each in its smallest cell, at chemical potentials midway between those of the film's equilibria with its two neighbouring solids. In rev-vdW-DF2's tests of this slab with Cl, CO and an adatom, a finer k-mesh than the energies' moved an energy of adsorption by up to 0.007 eV (0.5%), a wider cell (where the site was the same) by 0.009 eV (0.7%), and more held layers by 0.07 eV (5.0%), where the percentages are of those energies' mean size. The film is taken to be this form of the crystal, though it may grow in another, or be amorphous.", "method": "Plane-wave PAW DFT in our DFT code. rev-vdW-DF2 made the structures and vibrations, from starts that learned potentials proposed, and r²SCAN+rVV10, optB88-vdW and RPBE are single points on those structures. optB88-vdW is close kin to rev-vdW-DF2, so their agreement shows little, and RPBE has no dispersion, so it binds large fragments too weakly. A star marks what is adsorbed. Each fragment is alone in its cell on a clean face, where a film that grows is crowded and rough. Energies are electronic, with no zero-point energy unless they say so. The slab is Ni48Si24, with its lowest 32 atoms held, in a cell of 1.05 nm² by 22.5 Å, with a dipole correction. Its k-mesh is 2×2 shifted for structures and 3×3 for energies, which are extrapolated from a Gaussian smearing of 0.2 eV. Each energy had a search for lower electronic states. rev-vdW-DF2's also tested for a magnet, and the other methods have spin only where it found one. Wavenumbers are with the slab held still, so by the reduced mass the stretch of a bond to one of its atoms is too low, by up to about half where that atom is much the lighter. Reactants and products are each at their lowest found, and apart, from runs that aren't among those timed here. Atoms count as bonded within 1.22 times the sum of their covalent radii plus 0.1 Å, and hollows of different stacking aren't told apart.", "search": "The learned potential PET-MAD began 18 scans and 40 guesses with the bonds half made, and refined the lowest, which it also tried at 24 other places. Another learned potential climbed from 32 copies of the lowest tops. DFT tried 3 of the lowest paths, and a lower one may exist. Moves between sites and conformers are taken to be faster than the step. One calculator jumped between all these structures, which is the likely cause of any warning on its trajectory's energy.", "known_errors": ["Against 15 barriers of small molecules on Ru, Rh, Ir and NiAl, derived from measurements (three are those of functionals that match molecular beams, one of them RPBE), the mean absolute error was 0.41 eV (46% of the mean size) in rev-vdW-DF2, 0.50 (55%) in r²SCAN+rVV10, 0.35 (39%) in optB88-vdW and 0.16 (18%) in RPBE. On average rev-vdW-DF2 put the 7 from the gas 0.56 eV (77%) too low, the 5 splittings on the surface 0.29 eV (31%) too low and the 3 recombinations 0.28 eV (22%) too high. In rev-vdW-DF2, 29 differences between them of over 0.2 eV (0.87 on average) were 58% off, and 86% had the right sign. So rev-vdW-DF2 missed our pass mark (0.2 eV and 25%, with differences under 50% off and 85% right in sign). RPBE met it. Trends between faces are barely tested. No measured case had a halogen, a precursor or a large ligand, or was on Mo or a silicide.", "A random 162 steps were searched again on PET-MAD alone, about three times as hard and from another seed. In rev-vdW-DF2 its top was over 0.1 eV lower (about 14% of a typical barrier) in 24, and that much higher in 11. Only 10 of the lower ones were converged saddles that lead to the products, and those were at most 0.5 eV lower.", "As a test of the program alone, VASP made r²SCAN+rVV10 single points on the same structures for 1099 steps of smaller fragments without spin. Its barriers differed from our DFT code's by a mean 0.004 eV (0.6% of their mean size), and by at most 0.03."], "outcome": "The top is a saddle that was converged on DFT's forces, with a negative curvature along its mode. DFT relaxations from its two sides gave the structures before and after it. Those could stop at 0.05 eV/Å, so either may be a shelf and no true minimum.", "top_above_the_reactants_eV": {"rev-vdW-DF2": 1.02, "r²SCAN+rVV10": 1.12, "optB88-vdW": 1.04, "RPBE": 1.17, "range": "0.15 eV, 14% of their mean size (0.10 eV without RPBE)"}, "reaction_energy_eV": {"rev-vdW-DF2": 0.71, "r²SCAN+rVV10": 0.66, "optB88-vdW": 0.81, "RPBE": 0.81, "range": "0.15 eV, 20% of their mean size (0.15 eV without RPBE)", "signs": "agree"}, "rates": {"about": "By transition-state theory, at kT/h over the highest in free energy of the top and the two sides, with no tunnelling, diffusion or count of equivalent paths. Where two fragments meet, a constant is per site, and is to be multiplied by both coverages. The adsorbate's atoms vibrate harmonically on a rigid slab, with imaginary modes and those under 50 cm⁻¹ raised to that, which understates the entropy of what is loosely bound.", "°C": [200, 300, 400], "forward": {"rev-vdW-DF2_zero_point_change_to_the_top_eV": -0.04, "rev-vdW-DF2_prefactor_over_the_top_at_300_°C_per_s": "3.5e+12", "log10_rate_constant_per_s": {"rev-vdW-DF2": [2.1, 3.9, 5.2], "r²SCAN+rVV10": [0.9, 3.0, 4.4], "optB88-vdW": [1.8, 3.7, 5.1], "RPBE": [0.4, 2.5, 4.0], "range": [1.7, 1.4, 1.2], "range_without_RPBE": [1.2, 0.9, 0.8]}}, "backward": {"rev-vdW-DF2_zero_point_change_to_the_top_eV": -0.01, "rev-vdW-DF2_prefactor_over_the_top_at_300_°C_per_s": "2.7e+12", "log10_rate_constant_per_s": {"rev-vdW-DF2": [9.2, 9.8, 10.2], "r²SCAN+rVV10": [7.6, 8.5, 9.1], "optB88-vdW": [10.1, 10.5, 10.8], "RPBE": [8.6, 9.3, 9.7], "range": [2.5, 2.0, 1.7], "range_without_RPBE": [2.5, 2.0, 1.7]}}}, "in_rev-vdW-DF2": {"apart": {"SiClF2*": "Si to 1 Ni; Cl to 1 Ni", "F*": "F to 1 Si", "SiClF*": "Si to 3 Ni and 1 Si; Cl to 1 Ni"}, "along_the_path": {"before": {"eV_against_the_top_on_the_structures_mesh": -1.01, "parting_F1–Si2_Å": 1.61, "bonded": "Si to 1 Ni; Cl to 1 Ni"}, "top": {"eV_against_the_top_on_the_structures_mesh": 0.0, "parting_F1–Si2_Å": 2.45, "bonded": "F to 1 Si; Si to 1 Ni; Cl to 1 Ni"}, "after": {"eV_against_the_top_on_the_structures_mesh": -0.04, "parting_F1–Si2_Å": 3.17, "bonded": "F to 1 Si; Si to 1 Ni; Cl to 1 Ni"}}, "at_the_top": {"bonds_to_the_slab_Å": {"F1–Si(s)": [1.72], "Si2–Ni(s)": [2.11], "Cl4–Ni(s)": [2.34]}, "own_bonds_Å": {"Si2–F3": 1.6, "Si2–Cl4": 2.17}, "bader_charge_e": -0.61, "bader_charges_e": {"F1": -0.87, "Si2": 1.76, "F3": -0.84, "Cl4": -0.67}, "work_function_eV": {"clean": 4.95, "with_it": 5.11}, "d_band_centre_of_the_bonded_atoms_when_clean_eV": -1.33, "largest_move_of_a_slab_atom_Å": 0.19, "wavenumbers_cm-1": "100i 74 77 89 134 160 189 200 269 423 468 864", "structure_Å": "F1 0.00 0.00 1.19; Si2 1.95 1.31 1.89; F3 1.31 1.39 3.36; Cl4 3.47 -0.19 2.27; Si(s) 0.12 0.47 -0.47; Ni(s) 1.72 2.17 -0.02; Ni(s) 4.26 -0.43 0.07"}}, "run_times": ["a search for a fragment's poses with the learned potential PET-MAD (76 atoms): 456 s on 16 vCPUs (Intel Xeon).", "a search for a step's saddles with the learned potential PET-MAD (76 atoms): 1,210 s on 16 vCPUs (AMD EPYC).", "rev-vdW-DF2 search for a saddle and its ends in our DFT code, with the learned potential PET-MAD choosing the steps, 2 runs (76 atoms): 387 to 444 s each on 16 vCPUs (AMD EPYC, Intel Xeon).", "rev-vdW-DF2 relaxation of a slab in our DFT code (72 atoms): 23 s on 16 vCPUs (AMD EPYC).", "rev-vdW-DF2 single point on a slab in our DFT code, with a search for lower electronic states, 3 runs (72 to 76 atoms): 21 to 521 s each on 16 vCPUs (AMD EPYC, Intel Xeon).", "r²SCAN+rVV10 single point on a slab in our DFT code, with a search for lower electronic states, 2 runs (72 to 76 atoms): 89 to 111 s each on 16 vCPUs (AMD EPYC).", "optB88-vdW single point on a slab in our DFT code, with a search for lower electronic states, 2 runs (72 to 76 atoms): 32 to 57 s each on 16 vCPUs (AMD EPYC, Intel Xeon).", "RPBE single point on a slab in our DFT code, with a search for lower electronic states, 2 runs (72 to 76 atoms): 26 to 59 s each on 16 vCPUs (AMD EPYC, Intel Xeon).", "searches for saddles and their ends with a learned potential, and not DFT (76 atoms): 8 s on one shared H100.", "rev-vdW-DF2 force constants of an adsorbate by finite differences in our DFT code (76 atoms): 311 s on 16 vCPUs (AMD EPYC)."]}